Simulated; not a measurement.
{"formula": "TaCrP", "space_group": "P4/nmm", "property": "plasma frequency and Fermi velocity", "method": {"name": "r²SCAN", "program": "The DFT code and BoltzTraP2 26.3.1", "known_error": "In our tests on 28 metals, its plasma frequencies missed the measured ones by 13% in the median and were mostly too high, most of all in the magnets Fe and FeSn, at 1.7 and 2.6 times the measured."}, "notes": ["BoltzTraP2 interpolated the bands from 581 irreducible k-points. The sums over the Fermi surface are at 300 K, without spin–orbit coupling. The plasma frequency is Drude's, unscreened. All electrons are taken to have one mean free path λ, which isn't calculated. Correlations that make electrons heavier are left out.", "These are the figures of the magnetic order that is given, and can change much with that order.", "The remaining notes are on the crystal's structure and ground state.", "r²SCAN puts the magnetic metals Cr, Fe and Co too low in energy beside many of their compounds, so one that has been made can seem unstable, most of all where that element is among its competing phases.", "r²SCAN can give a metal moments that are too large, or that the real one lacks, and can choose the wrong order."], "caution": "The crystal's structure or ground state is in some doubt; see the notes after the results.", "values": {"plasma_frequency_eV": 3.17, "rms_fermi_velocity_1e5_m_per_s": 3.78, "resistivity_times_mean_free_path_1e-16_ohm_m2": 19.0, "lowest_plasma_frequency_eV": 2.6, "highest_plasma_frequency_eV": 3.42, "resistivity_times_mean_free_path_along_best_axis_1e-16_ohm_m2": 16.3, "resistivity_times_mean_free_path_along_worst_axis_1e-16_ohm_m2": 28.1}, "structure": {"origin_choice": 2, "cell": {"a": 3.531, "c": 6.487}, "sites": [["Ta", "2c", 0.25, 0.25, 0.3521], ["Cr", "2a", 0.75, 0.25, 0], ["P", "2c", 0.25, 0.25, 0.7502]], "relaxed_in": "r²SCAN", "starting_structure": "a calculated one from the Alexandria database"}, "ground_state": {"method": "r²SCAN", "program": "dft", "energy_above_hull_meV_per_atom": 66, "magnetic_order": "antiferromagnetic"}, "notes_on_the_results": {"notes": ["The plasma frequency is 3.42 eV in the ab plane and 2.60 along c, with a root mean square of 3.17. On their own k-mesh, these sums have 0.36 states per eV and atom at the Fermi level.", "The resistivity times λ is 16.3 × 10⁻¹⁶ Ω m² in the ab plane and 28.1 along c, with a harmonic mean of 19.0.", "The remaining notes are on the crystal's structure and ground state.", "The crystal lies 66 meV per atom above another structure of this formula, one from the Materials Project in space group Pnma."]}, "run_times": {"this_property": ["r²SCAN single point with band energies (6 atoms, 1,152 k-points, bands at 105 k-points, spin-polarised): 30 s on 4 vCPUs (Intel Xeon).", "r²SCAN single point with band energies, 4 runs (6 atoms, 1,152 k-points, spin-polarised): from 18 s (bands at 224 k-points) to 59 s (bands at 581 k-points) on 16 vCPUs (Intel Xeon), summing to 2.3 min.", "BoltzTraP2, band interpolation and Boltzmann transport, 3 runs (6 atoms): from 3 s (8 bands, 105 irreducible k-points) to 10 s (10 bands, 581 irreducible k-points) on 4 vCPUs (AMD EPYC), summing to 17 s.", "Together these used 40 vCPU-minutes."]}}